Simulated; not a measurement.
{"title": "Diffusion of Co through Ni₂Al₃, by Ni vacancies", "series": ["Co in intermetallic compounds, on a host atom's site", "Guests in Ni₂Al₃, on the Ni site"], "method": "Plane-wave PAW DFT in our DFT code, in a neutral periodic cell of the ideal crystal, of fixed size, at 0 K, with no zero-point energy or spin–orbit coupling. The learned potential PET-MAD-S 1.6 proposed starting structures, and gives none of the values. r²SCAN relaxed them with quicker settings: a 2×2×2 k-mesh, a smearing of 0.2 eV, coarser grids, larger cores for a host's late metals, and plane waves that fade out around 390 eV. r²SCAN's energies are single points at those structures, on a 6×6×6 mesh (interpolated from a coarser one) with that cutoff at 510 eV and a search for lower electronic and magnetic states, and are extrapolated from a smearing of 0.1 eV to none. PBEsol, RPBE and optB86b-vdW gave single points on the coarse mesh, with spin only where r²SCAN has moments and with those structures stretched to each one's own lattice, and take r²SCAN's correction for the mesh.", "search": "The potential found 29 forms and tried 74 paths between them. r²SCAN then made 15 relaxations, screened the saddles that could matter by single points, and made 7 climbing-image elastic bands, from bent starts. No saddle's vibrations were calculated. The search allows one vacancy, within 5.8 Å of the guest, and at most one host atom on a wrong site, so it leaves out clusters of vacancies. This is diffusion through the perfect lattice, while in a real film grain boundaries are often much faster.", "definitions": "The migration barrier is the highest saddle of the lowest path found on which the guest can travel without end, over the defect's lowest form. The pair has to travel as a whole, so the vacancy must also get round the guest, or leave it and come back. A binding energy is positive where the two attract. The activation energies are the highest saddle over the lone guest on its site, with and without the cost of making the vacancy, and hold at low temperature while few guests are paired. But where a vacancy costs less than the binding energy, most guests on these sites are paired in equilibrium, so the one with equilibrium vacancies counts from the pair, and equals the migration barrier. Clusters aren't allowed for. A guest that prefers another sort of site has to pay that difference too. A removed host atom goes to a reservoir at either of two limits. Each is where the host meets that pure element (face-centred cubic Ni; face-centred cubic Al) or, if that comes first, where the other element's vacancies cost nothing. Each method has its own limits, which are named as in r²SCAN. These are outer bounds, which ignore antisites, the host's other compounds and any that the guest would form. A relaxation volume is by how much the defect would swell the crystal at a fixed shape (which the bulk modulus also assumes), and directions are on the conventional cell's three axes.", "known_errors": "Against measurements, the main method's activation energies with equilibrium vacancies, taken at a pure element's chemical potential or midway between the two and not at these records' narrower limits, were 51% off on average (2.25 eV, and at worst 101% too high, for Mo in MoSi₂) for 10 cases in TiC, ZrC, NbC, NiAl, MoSi₂, TiSi₂, CoSi₂ and TiN, and 9 were too high. That misses our mark for the values. The other functionals erred alike. The cell's size and the search's limits explain a part. The rest, which wasn't tested, is probably that real samples are off stoichiometry, and diffuse by clusters of defects or along boundaries. So diffusion in a real film may be many decades faster. The barrier wasn't checked apart from the other terms. In tests, a final mesh 1.6 times as dense moved 9 barriers by 0.01 eV on average (0.4% of their size, and 0.03 eV at most), and 21 vacancies' formation energies by 0.03 eV on average (1.4% of their size, and 0.13 eV at most). Cells of twice the size moved 14 barriers by 0.09 eV on average (3.0% of their size, and 0.39 eV at most), and 12 vacancies' formation energies by 0.07 eV on average (2.3% of their size, and 0.29 eV at most). VASP in our DFT code's place moved 7 barriers by 0.01 eV on average (0.3% of their size, and 0.02 eV at most), and 4 vacancies' formation energies by 0.01 eV on average (0.3% of their size, and 0.02 eV at most). The search can miss a lower path or form. Of 53 routes that a test searched again, twice as hard and with other potentials, 4 ended with a saddle or a resting form over 0.1 eV lower, and 2 with one that much higher, by up to 23% of the barrier. Binding energies are less sure in proportion. The denser mesh moved 7 of them by 0.03 eV on average (9% of their size, and 0.06 eV at most), and the larger cells moved 10 by 0.04 eV (10%, and 0.14 eV at most).", "host": {"name": "Ni₂Al₃", "structure": "Ni₂Al₃ type", "space_group": "P-3m1 (164)", "r²SCAN lattice constants, Å": [4.005, 4.005, 4.869], "r²SCAN bulk modulus, GPa": 145, "supercell": "90 sites, at least 11.96 Å from their images", "formation energy, eV per atom": {"r²SCAN": -0.64, "PBEsol": -0.62, "RPBE": -0.6, "optB86b-vdW": -0.62}, "r²SCAN mean Bader charges, e": {"Ni": -2.75, "Al": 1.83}, "r²SCAN chemical potentials, in eV from the pure elements'": {"Ni-rich": {"Ni": 0.0, "Al": -1.06}, "Al-rich": {"Ni": -1.6, "Al": 0.0}}}, "values": {"migration barrier, eV": {"r²SCAN": 2.67, "PBEsol": 2.79, "RPBE": 2.55, "optB86b-vdW": 2.7}, "vacancy's formation energy, eV": {"against pure Ni": {"r²SCAN": 2.1, "PBEsol": 2.05, "RPBE": 1.93, "optB86b-vdW": 1.96}, "Ni-rich": {"r²SCAN": 2.1, "PBEsol": 2.05, "RPBE": 1.93, "optB86b-vdW": 1.96}, "Al-rich": {"r²SCAN": 0.5, "PBEsol": 0.5, "RPBE": 0.44, "optB86b-vdW": 0.42}}, "activation energy with equilibrium vacancies, eV": {"Ni-rich": {"r²SCAN": 4.73, "PBEsol": 4.8, "RPBE": 4.45, "optB86b-vdW": 4.64}, "Al-rich": {"r²SCAN": 3.13, "PBEsol": 3.25, "RPBE": 2.96, "optB86b-vdW": 3.09}}, "binding energy of the lowest pair, eV": {"r²SCAN": 0.04, "PBEsol": 0.03, "RPBE": 0.03, "optB86b-vdW": 0.03}, "activation energy at a fixed concentration of vacancies, eV": {"r²SCAN": 2.63, "PBEsol": 2.75, "RPBE": 2.52, "optB86b-vdW": 2.67}, "r²SCAN binding energy of a pair 5.77 Å apart, eV": 0.02, "the path's highest hop that moves the guest": {"in which": "the guest moves 2.89 Å", "its top over the lowest pair, eV": {"r²SCAN": 2.67, "PBEsol": 2.79, "RPBE": 2.55, "optB86b-vdW": 2.71}}, "directions": "That barrier is for travel within the (0 0 1) plane or any equivalent. A vacancy that goes further than 5.8 Å from the guest wasn't tried, and might open more directions at that barrier.", "migration barrier in all three dimensions (an upper bound), eV": {"r²SCAN": 2.73, "PBEsol": 2.8, "RPBE": 2.59, "optB86b-vdW": 2.71}, "agreement": "r²SCAN, PBEsol, RPBE and optB86b-vdW put the migration barrier from 2.55 to 2.79 eV, a spread of 9% of r²SCAN's value."}, "rates": {"about": "Each is log₁₀ of a rate in s⁻¹, as ν exp(−E/kT) with that functional's energy. ν is 5.1 THz, the frequency in a sine-shaped well of the limiting hop's r²SCAN height, length and mass. That leaves out the entropy and the number of equivalent hops, which can add two or more decades, and an error of 0.1 eV is 0.75 decades at 400 °C.", "one pair's passages over the highest saddle": {"100 °C": {"r²SCAN": -23.3, "PBEsol": -24.9, "RPBE": -21.7, "optB86b-vdW": -23.8}, "400 °C": {"r²SCAN": -7.3, "PBEsol": -8.2, "RPBE": -6.4, "optB86b-vdW": -7.5}, "800 °C": {"r²SCAN": 0.2, "PBEsol": -0.4, "RPBE": 0.7, "optB86b-vdW": 0.0}}}, "the lowest form, in r²SCAN": {"form": "The guest is on a site of Ni, 0.02 Å from its centre. Empty site: Ni (4.1 Å from the guest).", "guest's nearest atoms' distances, Å": {"Al": [2.4, 2.4, 2.4, 2.41, 2.43, 2.47, 2.5, 2.5], "Ni": [2.73, 2.74, 2.74]}, "guest's Bader charge, e": -3.26, "guest's Bader volume, Å³": 25.6, "guest's moment, μB": 0.0, "relaxation volume, Å³": -2.2, "atoms around the guest (x y z from it, Å)": "Al -0.01 -2.29 -0.71; Al 1.98 1.16 -0.71; Al -0.07 0.04 2.40; Al -2.00 1.15 -0.69; Al -0.01 0.01 -2.43; Al 1.97 -1.14 0.95; Al -2.00 -1.14 0.97; Al -0.01 2.31 0.97; Ni 1.99 -1.15 -1.46; Ni -2.02 -1.15 -1.45; Ni -0.01 2.32 -1.45"}, "the highest saddle, in r²SCAN": {"on a hop in which": "the guest moves 2.89 Å", "guest's nearest atoms' distances, Å": {"Al": [2.29, 2.33, 2.33, 2.37], "Ni": [2.79, 2.84, 2.84, 2.87]}, "guest's moment, μB": 1.54, "relaxation volume, Å³": 2.2, "atoms around the guest (x y z from it, Å)": "Al 0.95 0.52 -2.01; Al 0.96 -2.06 0.51; Al -1.30 1.88 0.49; Al -1.22 -0.70 1.90; Ni -1.15 1.61 -1.98; Ni 0.85 -1.84 -1.99; Ni 0.80 2.66 -0.59; Ni 2.73 -0.67 -0.57; Al 2.79 1.60 0.40; Al -1.23 -0.74 -2.92; Al -3.11 0.43 -1.28; Al -1.16 -2.94 -1.28; Al 0.85 2.76 1.88; Ni -1.15 1.59 2.88"}, "path": {"about": "Energies here are r²SCAN's with the quicker settings, over form A, which is the lowest with the final ones. These hops can be repeated without end, and each round advances the guest by 2.0 Å along [0 1 0] on average.", "forms": {"A": {"energy, eV": 0.0, "form": "The guest is on a site of Ni, 0.02 Å from its centre. Empty site: Ni (4.1 Å from the guest)."}, "B": {"energy, eV": 0.65, "form": "The guest lies off the sites, 2.39 Å from the nearest. Empty sites: Ni (2.9 Å from the guest), Ni (2.9 Å from the guest)."}, "C": {"energy, eV": 0.75, "form": "The guest is on a site of Ni, 0.09 Å from its centre. Empty or shared sites: Ni (3.9 Å from the guest), Ni (4.1 Å from the guest). An atom of Ni (2.8 Å from the guest) lies off the sites, 2.46 Å from an atom of Al."}, "D": {"energy, eV": 0.0, "form": "The guest is on a site of Ni, 0.03 Å from its centre. Empty site: Ni (4.0 Å from the guest)."}, "E": {"energy, eV": 0.86, "form": "The guest is on a site of Ni, 0.03 Å from its centre. Empty or shared sites: Ni (4.0 Å from the guest), Ni (5.8 Å from the guest). An atom of Ni (6.3 Å from the guest) lies off the sites, 2.46 Å from an atom of Al."}, "F": {"energy, eV": 0.03, "form": "The guest is on a site of Ni, 0.0 Å from its centre. Empty site: Ni (5.8 Å from the guest)."}}, "hops": [{"from": "A", "to": "B", "in which": "the guest moves 2.89 Å", "top, eV": 2.65}, {"from": "B", "to": "A", "in which": "the guest moves 2.89 Å", "top, eV": 2.65}, {"from": "A", "to": "C", "in which": "an atom of Ni moves 2.9 Å", "top, eV": 2.53}, {"from": "C", "to": "D", "in which": "an atom of Ni moves 2.91 Å", "top, eV": 2.57}, {"from": "D", "to": "E", "in which": "an atom of Ni moves 2.9 Å", "top, eV": 2.57}, {"from": "E", "to": "F", "in which": "an atom of Ni moves 2.9 Å", "top, eV": 2.54}, {"from": "F", "to": "E", "in which": "an atom of Ni moves 2.9 Å", "top, eV": 2.54}, {"from": "E", "to": "D", "in which": "an atom of Ni moves 2.9 Å", "top, eV": 2.57}, {"from": "D", "to": "C", "in which": "an atom of Ni moves 2.91 Å", "top, eV": 2.57}, {"from": "C", "to": "A", "in which": "an atom of Ni moves 2.9 Å", "top, eV": 2.53}]}, "run_times": ["r²SCAN relaxation of the perfect supercell, in our DFT code (90 atoms): 26 s on 16 vCPUs (AMD EPYC).", "r²SCAN single points at the full cutoff, on the fine mesh with a search for lower electronic states, and on the coarse mesh, in our DFT code, 10 runs (89 to 90 atoms): 23 to 40 s each on one H100.", "single points in PBEsol, RPBE, optB86b-vdW, in our DFT code, 4 runs (89 to 90 atoms): 9 to 54 s each on one H100.", "relaxations of a reference crystal or molecule in each functional, in our DFT code, 8 runs (1 to 5 atoms): 6 to 34 s each on 8 vCPUs (AMD EPYC, Intel Xeon).", "a search for forms and paths with the learned potential PET-MAD-S 1.6, which only proposes structures (89 atoms): 696 s on 8 vCPUs (Intel Xeon).", "a stretch of the search for the lowest path, which is many r²SCAN relaxations and elastic bands, in our DFT code (89 atoms): 191 s on one H100.", "a search for single sites' forms with the learned potential PET-MAD-S 1.6, which only proposes structures, 2 runs (89 to 90 atoms): 49 to 301 s each on 4 vCPUs (AMD EPYC, Intel Xeon).", "r²SCAN relaxations of one site, in our DFT code, 2 runs (89 to 90 atoms): 50 to 71 s each on 8 vCPUs (AMD EPYC, AMD EPYC 9755)."]}